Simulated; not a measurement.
{"formula": "Hf3Mn2Rh", "space_group": "P4/mmm", "property": "magnetocrystalline anisotropy and orbital moments", "method": {"name": "r²SCAN with spin–orbit coupling, in the projected form, by second variation, summed by tetrahedra", "program": "dft", "known_error": "On 20 ferromagnetic metals in our tests, given their measured structures and orders, it had the measured easy direction for 16 and the anisotropy constant within a factor of two for 10, but another order can reverse its sign. r²SCAN has no unique form for spins that can tilt. On 60 random magnets with small cells, in the DFT code but with smearing, older PAW data and coarser k-meshes, the spin–orbit part in its multicollinear form, which we trust less, differed from the projected form's by a median of 21%, and had the other sign for 6. In the projected form, second variation came within 10% of self-consistent runs for 56 of the 58 of those that had both."}, "notes": ["With so heavy an element, second variation can be a third off a self-consistent result.", "The anisotropy is for 0 K, and includes the dipolar energy. We haven't tested the orbital moments against measurements.", "An element's sites are numbered as they come in the structure.", "The remaining notes are on the crystal's structure and ground state.", "r²SCAN can give a metal moments that are too large, or that the real one lacks, and can choose the wrong order."], "caution": "The crystal's structure or ground state is in some doubt; see the notes after the results.", "structure": {"cell": {"a": 3.18, "c": 9.552}, "sites": [["Hf", "1a", 0, 0, 0], ["Hf", "2g", 0, 0, 0.3238], ["Mn", "2h", 0.5, 0.5, 0.1678], ["Rh", "1d", 0.5, 0.5, 0.5]], "relaxed_in": "r²SCAN", "starting_structure": "a calculated one from the Alexandria database"}, "values": {"anisotropy_constant_MJ_per_m3": -0.5, "anisotropy_energy_meV_per_magnetic_atom": -0.15, "easy_plane_at_right_angles_to": "c", "direction_is_clear_of_the_k_point_error": true, "spin_magnetisation_T": 0.08, "orbital_moments_μB": {"spins along c": {"Hf1": -0.022, "Hf2": -0.009, "Mn": 0.024}, "spins along a": {"Hf1": -0.021, "Hf2": -0.012, "Mn": 0.012}}}, "ground_state": {"method": "r²SCAN", "program": "dft", "energy_above_hull_meV_per_atom": 77, "magnetic_order": "ferromagnetic", "kind_of_order_is_decided_in_this_method": false}, "notes_on_the_results": {"notes": ["Spin–orbit coupling is added to the collinear state by second variation. In r²SCAN the spin moments within atomic spheres are Hf1 −0.16, Hf2 −0.10, Mn 0.68, Rh −0.03 μB.", "The spins lie in the plane at right angles to c. Along c they cost 0.150 meV per magnetic atom more, so K = −0.50 MJ/m³, to within about 0.04 from the k-points and how they are summed.", "In meV per magnetic atom, the energy along a less that along c is made of −0.135 from spin–orbit coupling in second variation with smearing, −0.013 from removing the smearing and −0.001 from the dipolar fields between the atoms (without a sample's shape). Half the change in each element's spin–orbit energy is Hf −0.131, Mn +0.021, Rh +0.007. That splits what two elements cause together equally between them, and would add up to the first part if second order were exact.", "Orbital moments are means over a site's atoms, projected on orthogonalised (Löwdin) atomic orbitals, in second variation, and positive where parallel to the atom's spin.", "The anisotropy field 2|K|/M would be 14.9 T, but no field, magnetic hardness or energy product is given as a value where μ₀M is under 0.2 T.", "The dipolar part is summed over the spin density of the run without spin–orbit coupling. It leaves out each atom's field on itself, taking an atom to be all the points that lie nearest to it.", "In its projected form, r²SCAN sees the spin density only along the direction that is being tested, so a tilt of the spins away from that direction has no exchange field.", "The finest k-mesh has 11,664 points. The directions' energies are summed on it by tetrahedra, which have no smearing but converge more slowly with the k-mesh. The density, the spin and orbital moments and the elements' shares have a Gaussian smearing of 0.1 eV. The PAW data and the cutoff, of 528 eV, are the defaults of the DFT code.", "The remaining notes are on the crystal's structure and ground state.", "The magnetic order is undecided, since the lowest states are too close to rank with confidence."]}, "run_times": {"this_property": ["r²SCAN single point (6 atoms, 432 k-points, spin-polarised): 19 s on 4 vCPUs (Intel Xeon).", "NumPy and SciPy, dipolar sum over the spin density: 3 s on 4 vCPUs (Intel Xeon).", "r²SCAN single point with force-theorem magnetic anisotropy, continued from the converged state, 2 runs (6 atoms, 432 k-points, spin-polarised): 2.3 min (3,456-point k-mesh for the non-self-consistent bands) and 4.7 min (11,664-point k-mesh for the non-self-consistent bands) on 4 vCPUs (Intel Xeon).", "Together these used 29 vCPU-minutes."]}}